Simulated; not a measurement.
{"formula": "CsRb3Cu2As2", "space_group": "Pm", "property": "orbital make-up of the electronic states", "method": {"name": "r²SCAN+rVV10, with Löwdin's projections of the states", "program": "our DFT code", "known_error": "In our tests on 61 crystals, our DFT code and VASP agreed within 0.05 eV on a centre and 1 point on a share nine times in ten, but another choice of orbitals often changes a share by 10 to 60% of itself, and typically moves a centre by 0.1 eV, or by 0.3 for an early metal's d and 0.7 for a metal's p."}, "notes": ["Our DFT code projects the states on free atoms' orbitals, made orthogonal by Löwdin's method, and our own script averages over energy, so counts and shares are approximate.", "A shell's centre is the mean energy of the middle 80% of its filled states, over all its element's atoms, and its marks are the means around their 10% and 90% points. Its count includes its share of the bonds, so a formally empty shell has one too.", "The shares of the highest filled and the lowest empty state are means over any states that are degenerate with them. Those within 0.3 eV can differ, since a flatter band nearby can outweigh that state.", "The empty d shell of Cs isn't projected on, so the other atoms' shares take in part of that weight.", "These states are calculated without spin–orbit coupling, which would split Cs 5p and Rb 4p.", "The remaining notes are on the crystal's structure and ground state.", "The gap in r²SCAN+rVV10 is typically 20 to 30% too narrow, by our tests."], "caution": "Some of these results are doubtful; see the notes after them.", "structure": {"cell": {"a": 6.258, "b": 6.115, "c": 6.878, "beta": 108.99}, "sites": [["Cs", "1a", 0, 0, 0], ["Rb", "1a", 0.3494, 0, 0.6774], ["Rb", "1b", 0.0812, 0.5, 0.3454], ["Rb", "1b", 0.7392, 0.5, 0.6708], ["Cu", "2c", 0.5464, 0.2516, 0.177], ["As", "1a", 0.7524, 0, 0.4175], ["As", "1b", 0.3351, 0.5, 0.9368]], "relaxed_in": "r²SCAN+rVV10", "starting_structure": "a calculated one from the Open Quantum Materials Database"}, "values": {"filled_shells": {"Cs 5p": {"electrons_per_atom": 5.9, "centre_eV": -9.83, "lower_mark_eV": -10.2, "upper_mark_eV": -9.4}, "Rb 4p": {"electrons_per_atom": 6.0, "centre_eV": -12.47, "lower_mark_eV": -12.8, "upper_mark_eV": -12.2}, "Cu 3d": {"electrons_per_atom": 9.8, "centre_eV": -2.05, "lower_mark_eV": -2.9, "upper_mark_eV": -1.2}, "As 4s": {"electrons_per_atom": 1.7, "centre_eV": -9.83, "lower_mark_eV": -10.4, "upper_mark_eV": -7.4}, "As 4p": {"electrons_per_atom": 4.6, "centre_eV": -1.6, "lower_mark_eV": -3.4, "upper_mark_eV": -0.3}}, "shares_within_0.3_eV_of_the_valence_band_top_percent": {"As 4p": 63, "Cu 3d": 23, "the rest": 13}, "shares_within_0.3_eV_of_the_conduction_band_bottom_percent": {"As 4p": 7, "As 4s": 4, "Cu 3d": 2, "the rest": 87}, "shares_of_the_highest_filled_state_percent": {"As 4p": 66, "Cu 3d": 23, "the rest": 11}, "shares_of_the_lowest_empty_state_percent": {"As 4s": 8, "Cu 3d": 4, "As 4p": 3, "the rest": 84}}, "ground_state": {"method": "r²SCAN+rVV10", "program": "our DFT code", "energy_above_hull_meV_per_atom": 5, "magnetic_order": "none"}, "notes_on_the_results": {"notes": ["Energies are from the valence-band top, and states are counted down to −12 eV, or −17 for Cs 5p, Rb 4p, As 4s and As 4p. A shell may have gaps between its marks, so its centre is a mean and needn't be a level. Weight in a distant band can pull a mark far out, and the centre too.", "The highest energy at which Cs 5p holds most of the states is −9.49 eV, with no empty range between that and the next filled states. The highest energy at which Rb 4p holds most of the states is −12.09 eV, and the next band begins 1.65 eV above that.", "The rest of the states lies in shells that aren't named, such as most elements' outer s, or in no orbital, as between the atoms. At the conduction-band bottom it is so large that the named shells are a poor description. Most metals' empty p shells aren't projected on, so their neighbours' counts and shares take in part of that weight."]}, "run_times": {"this_property": ["Our DFT code, r²SCAN+rVV10 single point with density of states (8 atoms, 80 k-points, 810-point k-mesh for the density of states): 40 s on 16 vCPUs (AMD EPYC)."]}}